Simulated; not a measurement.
{"formula": "Pd12GaSn3", "space_group": "P4/mmm", "property": "plasma frequency and Fermi velocity", "method": {"name": "r²SCAN", "program": "The DFT code and BoltzTraP2 26.3.1", "known_error": "In our tests on 28 metals, its plasma frequencies missed the measured ones by 13% in the median and were mostly too high, most of all in the magnets Fe and FeSn, at 1.7 and 2.6 times the measured."}, "notes": ["BoltzTraP2 interpolated the bands from 546 irreducible k-points. The sums over the Fermi surface are at 300 K, without spin–orbit coupling. The plasma frequency is Drude's, unscreened. All electrons are taken to have one mean free path λ, which isn't calculated. Correlations that make electrons heavier are left out."], "structure": {"cell": {"a": 3.986, "c": 15.79}, "sites": [["Pd", "1a", 0, 0, 0], ["Pd", "1b", 0, 0, 0.5], ["Pd", "2g", 0, 0, 0.2463], ["Pd", "4i", 0, 0.5, 0.1185], ["Pd", "4i", 0, 0.5, 0.3729], ["Ga", "1c", 0.5, 0.5, 0], ["Sn", "1d", 0.5, 0.5, 0.5], ["Sn", "2h", 0.5, 0.5, 0.2441]], "relaxed_in": "r²SCAN", "starting_structure": "a calculated one from the Alexandria database"}, "values": {"plasma_frequency_eV": 3.19, "rms_fermi_velocity_1e5_m_per_s": 3.12, "resistivity_times_mean_free_path_1e-16_ohm_m2": 17.9, "lowest_plasma_frequency_eV": 3.1, "highest_plasma_frequency_eV": 3.24, "resistivity_times_mean_free_path_along_best_axis_1e-16_ohm_m2": 17.6, "resistivity_times_mean_free_path_along_worst_axis_1e-16_ohm_m2": 18.6}, "ground_state": {"method": "r²SCAN", "program": "dft", "energy_above_hull_meV_per_atom": 20, "magnetic_order": "none"}, "notes_on_the_results": {"notes": ["The plasma frequency is 3.24 eV in the ab plane and 3.10 along c, with a root mean square of 3.19. On their own k-mesh, these sums have 0.63 states per eV and atom at the Fermi level.", "The resistivity times λ is 17.6 × 10⁻¹⁶ Ω m² in the ab plane and 18.6 along c, with a harmonic mean of 17.9."]}, "run_times": {"this_property": ["r²SCAN single point with band energies, 7 runs (16 atoms, 196 k-points): from 17 s (bands at 44 k-points) to 65 s (bands at 225 k-points) on 16 vCPUs (Intel Xeon), summing to 5.6 min.", "BoltzTraP2, band interpolation and Boltzmann transport, 4 runs (16 atoms): from 3 s (11 bands, 44 irreducible k-points) to 4 s (11 bands, 546 irreducible k-points) on 4 vCPUs (Intel Xeon), summing to 15 s.", "Together these used 90 vCPU-minutes."]}}